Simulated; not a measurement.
{"material": "ZrW₂ on GaN(000-1)", "family": "contacts to nitride semiconductors", "design": {"semiconductor": "GaN", "face": "(000-1)", "contact": "ZrW2"}, "name": "ZrW₂ on GaN(000-1)", "semiconductor": "GaN", "semiconductor_face": "(000-1)", "contact": "ZrW2", "contact_structure": "relaxed from COD 1540828", "contact_space_group": "Fd-3m", "spin": "none, so any magnetic order is left out", "terminating_element": null, "segregated_element": null, "method": "Periodic cells of alternating semiconductor and contact, each with two interfaces and its own orientation of the contact, which takes the strain. The learned potential PET-MAD chose each cell's endings and arrangement. Our DFT code then relaxed all but the semiconductor's middle in r²SCAN (PAW, 480 eV). A barrier joins r²SCAN's Fermi level to the bulk's HSE06 band edges through the electrostatic potential in that middle, with spin–orbit coupling in the valence edge. It is the named face's, and the interface energy is the mean of that face's and the opposite one's. The interface energy is against the bulk semiconductor and the strained contact, whose strain energy is the learned potential's, at the chemical potentials given, which are in the middle of any range that is left free, and against the pure element for any added atoms. That with no reservoir has each cell at the potentials that favour it least, of those that the two crystals allow. A relaxation has settled once its forces are under 0.12 eV/Å and the next step promises under 0.03 eV, or once they are under 0.35 eV/Å and two steps have gained under 0.03 eV.", "check_against_measurements": {"summary": "This method failed its comparison with measurements on such contacts. Against published electron barriers of 13 contacts on GaN and AlN, it was 1.16 eV off (root mean square), though studies of n-type and p-type layers differ by more than that among themselves. Within one study, the difference between two contacts was 1.00 eV off, which is worse than the 0.42 eV of predicting none. AlGaN₂, BN, most compounds and interface energies are unchecked. That comparison came before the search was made to favour stoichiometric faces, and a rerun of most of its cases was still worse than predicting none. The calculated gaps of GaN and AlN are 3.15 and 5.61 eV, against a measured 3.43 (Liu et al., MRS Proceedings) and 6.02 (Physical Review B 82, 075208, 2010). So these values are this method's, and aren't known to be a real contact's.", "properties": {}}, "notes": ["on this polar face the barrier is rough, as the potential's slope in the semiconductor's middle is followed in a straight line to the face", "every interface is clean and at 0 K; the search lets the outer 3 to 4 Å of each crystal mix, which for a reactive metal can take up most or all of the contact, as that may be only 11 Å thick", "the search is short and can miss the lowest arrangement, and the barriers have no image lowering or band bending", "the k-mesh is shifted to leave out the zone's centre, so states at a band's very edge aren't sampled; a negative barrier means that the Fermi level lies in the band, and its size is rough", "VASP supplied the band edges' small steps from the k-mesh to the true extrema, and the spin–orbit shift", "in choosing the cells, any more or less N than a stoichiometric face has was priced at whichever end of the semiconductor's range of chemical potentials favours it least", "the search could add or remove outer atoms, so the element that meets the contact needn't be the one that usually ends this face"], "caution": "Some of these results are doubtful; see the notes after them.", "electron_barrier_eV": 1.15, "hole_barrier_eV": 2.0, "hse06_band_gap_eV": 3.15, "interface_energy_J_per_m2": -0.21, "interface_energy_with_no_reservoir_J_per_m2": 0.6, "values_are": "means over the cells", "cells_without_a_result": 0, "barrier_standard_error_eV": 0.27, "barrier_standard_error_is": "from the 0.27 eV by which such a contact's cells usually scatter", "chemical_potentials_against_the_elements_eV": {"Ga": -0.65, "N": -0.65, "Zr": -0.21, "W": -0.1}, "cells": [{"contact_face": "(111)", "contact_strains_percent": [2.4, 2.4], "area_angstrom2": 26.4, "formula": "Ga24N27W13Zr10", "electron_barrier_eV": 1.15, "hole_barrier_eV": 2.0, "interface_energy_J_per_m2": -0.21, "rough_electron_barrier_at_the_opposite_face_eV": 0.2, "depth_of_the_deepest_atom_whose_bonding_differs_from_the_bulks_angstrom": 5.2, "k_mesh": [6, 6, 1], "largest_force_eV_per_angstrom": 0.279, "relaxation_settled": true, "thickest_mixed_layer_angstrom": 3.5, "contact_atoms": 23, "contact_atoms_over_3.6_angstrom_from_the_semiconductors": 10, "structure_from_the_learned_potential": {"lattice_angstrom": [[4.783, 2.761, 0.0], [-4.783, 2.761, 0.0], [2.212, -0.67, 39.722]], "species": ["W", "W", "W", "Zr", "W", "Zr", "N", "N", "N", "Zr", "Ga", "N", "N", "N", "Ga", "Ga", "Ga", "Ga", "Ga", "N", "N", "N", "Ga", "Ga", "Ga", "N", "N", "N", "Ga", "Ga", "Ga", "N", "N", "N", "Ga", "Ga", "Ga", "N", "N", "N", "Ga", "Ga", "Ga", "N", "N", "N", "Ga", "Ga", "Ga", "N", "N", "N", "Ga", "Ga", "Ga", "Zr", "N", "N", "N", "Zr", "W", "Zr", "W", "W", "W", "Zr", "W", "Zr", "W", "W", "W", "Zr", "W", "Zr"], "cartesian_positions_angstrom": [[-2.797, 1.835, -15.262], [1.955, 1.84, -15.192], [-0.403, 3.248, -15.14], [-0.426, 0.474, -13.744], [-2.086, 3.477, -12.978], [1.106, 3.342, -12.293], [3.05, 2.445, -12.042], [-3.623, 2.698, -12.017], [0.118, 2.631, -10.524], [-0.298, 0.616, -10.741], [0.043, 3.273, -8.667], [0.014, -0.28, -8.917], [1.598, 2.552, -7.575], [-1.556, 2.556, -7.588], [3.421, 3.309, -7.681], [-3.365, 3.325, -7.758], [-1.558, 2.754, -5.53], [-0.002, 0.011, -5.553], [1.56, 2.749, -5.525], [-3.158, 3.679, -4.879], [3.155, 3.69, -4.874], [0.002, 3.68, -4.892], [-3.188, 3.682, -2.917], [3.188, 3.682, -2.917], [0.0, 3.682, -2.917], [-1.594, 2.761, -2.277], [0.0, 0.0, -2.277], [1.594, 2.761, -2.277], [-1.594, 2.761, -0.32], [0.0, 0.0, -0.32], [1.594, 2.761, -0.32], [-3.188, 3.682, 0.32], [3.188, 3.682, 0.32], [0.0, 3.682, 0.32], [-3.188, 3.682, 2.277], [3.188, 3.682, 2.277], [0.0, 3.682, 2.277], [-1.594, 2.761, 2.917], [0.0, 0.0, 2.917], [1.594, 2.761, 2.917], [-1.59, 2.762, 4.873], [-0.004, 0.007, 4.876], [1.602, 2.771, 4.852], [-3.184, 3.699, 5.495], [3.178, 3.686, 5.533], [0.012, 3.676, 5.506], [0.036, 3.663, 7.44], [1.593, 0.964, 7.44], [3.168, 3.68, 7.498], [1.598, 2.76, 8.254], [0.014, 5.53, 8.008], [-1.599, 2.78, 8.063], [0.093, 5.193, 9.919], [-1.685, 3.224, 9.952], [-0.751, 1.408, 11.32], [1.563, 2.866, 10.534], [0.227, 4.246, 12.553], [2.115, 2.145, 12.53], [-1.441, 2.014, 13.809], [-2.974, 2.807, 12.681], [0.429, 2.633, 13.5], [-1.196, -0.123, 13.991], [-1.361, 2.54, 15.774], [-3.777, 1.129, 15.831], [1.082, 1.142, 15.848], [-1.388, -0.196, 17.394], [-2.995, 2.556, 17.99], [0.204, 2.551, 18.518], [-2.196, 1.173, 20.146], [-2.195, 3.937, 20.152], [-4.592, 2.556, 20.152], [0.191, 2.555, 21.802], [-1.411, -0.2, 22.338], [-3.005, 2.548, 22.86]]}, "structure_relaxed_in_r2scan": {"lattice_angstrom": [[4.783, 2.761, 0.0], [-4.783, 2.761, 0.0], [2.031, -0.512, 39.678]], "species": ["W", "W", "W", "Zr", "W", "Zr", "N", "N", "N", "Zr", "Ga", "N", "N", "N", "Ga", "Ga", "Ga", "Ga", "Ga", "N", "N", "N", "Ga", "Ga", "Ga", "N", "N", "N", "Ga", "Ga", "Ga", "N", "N", "N", "Ga", "Ga", "Ga", "N", "N", "N", "Ga", "Ga", "Ga", "N", "N", "N", "Ga", "Ga", "Ga", "N", "N", "N", "Ga", "Ga", "Ga", "Zr", "N", "N", "N", "Zr", "W", "Zr", "W", "W", "W", "Zr", "W", "Zr", "W", "W", "W", "Zr", "W", "Zr"], "cartesian_positions_angstrom": [[-2.81, 1.949, -15.212], [1.937, 1.938, -15.178], [-0.42, 3.342, -15.129], [-0.442, 0.565, -13.702], [-2.064, 3.492, -12.972], [1.164, 3.418, -12.29], [3.076, 2.427, -11.99], [-3.668, 2.808, -12.022], [0.213, 2.693, -10.488], [-0.304, 0.698, -10.713], [0.216, 3.333, -8.675], [0.232, -0.201, -8.901], [1.746, 2.578, -7.589], [-1.406, 2.579, -7.602], [3.616, 3.323, -7.623], [-3.078, 3.428, -7.981], [-1.545, 2.75, -5.528], [-0.02, 0.008, -5.541], [1.589, 2.744, -5.539], [-3.161, 3.671, -4.902], [3.144, 3.7, -4.836], [0.017, 3.673, -4.89], [-3.188, 3.682, -2.917], [3.188, 3.682, -2.917], [0.0, 3.682, -2.917], [-1.594, 2.761, -2.277], [0.0, 0.0, -2.277], [1.594, 2.761, -2.277], [-1.594, 2.761, -0.32], [0.0, 0.0, -0.32], [1.594, 2.761, -0.32], [-3.188, 3.682, 0.32], [3.188, 3.682, 0.32], [0.0, 3.682, 0.32], [-3.188, 3.682, 2.277], [3.188, 3.682, 2.277], [0.0, 3.682, 2.277], [-1.594, 2.761, 2.917], [0.0, 0.0, 2.917], [1.594, 2.761, 2.917], [-1.569, 2.732, 4.877], [0.022, -0.02, 4.877], [1.629, 2.741, 4.861], [-3.161, 3.666, 5.492], [3.211, 3.653, 5.529], [0.037, 3.65, 5.488], [0.075, 3.62, 7.434], [1.645, 0.902, 7.444], [3.233, 3.633, 7.508], [1.643, 2.71, 8.203], [0.072, 5.465, 8.041], [-1.543, 2.732, 8.045], [0.163, 5.184, 9.98], [-1.582, 3.149, 9.965], [-0.811, 1.343, 11.372], [1.632, 2.725, 10.444], [0.272, 4.472, 13.712], [1.867, 2.176, 12.529], [-1.754, 2.223, 13.918], [-3.177, 2.827, 12.489], [0.174, 2.565, 13.538], [-1.525, 0.069, 14.065], [-1.63, 2.806, 15.852], [-4.066, 1.474, 15.787], [0.833, 1.499, 15.894], [-1.61, 0.106, 17.412], [-3.216, 2.827, 18.031], [-0.023, 2.858, 18.536], [-2.409, 1.459, 20.159], [-2.409, 4.224, 20.173], [-4.808, 2.843, 20.165], [-0.016, 2.83, 21.79], [-1.614, 0.065, 22.325], [-3.207, 2.82, 22.85]]}}], "notes_on_the_results": {"notes": ["in cell 1 the two interfaces together hold much more N than the semiconductor's formula gives, as the search could add and remove atoms; a real contact with less N to draw on could have another barrier", "in its cell the two crystals have mixed, so the interface isn't abrupt: the barrier there is that of the mixed layer found, and not of the contact's own crystal and face, and the interface energy includes the heat of that reaction, as far as this thin cell and short search let it go", "the search could add or remove atoms at the chemical potentials given, as if from a reservoir, and the interface energy includes what that gained; had the two crystals been their only source, with pure elements left over, the same cells would give 0.60 J/m², or less if those elements reacted in turn"]}, "run_times": ["structure search with the learned potential PET-MAD (74 atoms): 506 s on 16 vCPUs (AMD EPYC).", "r²SCAN relaxation in our DFT code (74 atoms): 310 s on 16 vCPUs (Intel Xeon).", "r²SCAN single point in our DFT code (74 atoms): 360 s on 16 vCPUs (Intel Xeon)."]}